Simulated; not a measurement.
{"formula": "Sc3Ir2Zn", "space_group": "P4/mmm", "property": "plasma frequency and Fermi velocity", "method": {"name": "r²SCAN", "program": "The DFT code and BoltzTraP2 26.3.1", "known_error": "In our tests on 28 metals, its plasma frequencies missed the measured ones by 13% in the median and were mostly too high, most of all in the magnets Fe and FeSn, at 1.7 and 2.6 times the measured."}, "notes": ["BoltzTraP2 interpolated the bands from 1200 irreducible k-points. The sums over the Fermi surface are at 300 K, without spin–orbit coupling. The plasma frequency is Drude's, unscreened. All electrons are taken to have one mean free path λ, which isn't calculated. Correlations that make electrons heavier are left out."], "structure": {"cell": {"a": 3.197, "c": 10.087}, "sites": [["Sc", "1a", 0, 0, 0], ["Sc", "2g", 0, 0, 0.323], ["Ir", "2h", 0.5, 0.5, 0.1646], ["Zn", "1d", 0.5, 0.5, 0.5]], "relaxed_in": "r²SCAN", "starting_structure": "a calculated one from the Alexandria database"}, "values": {"plasma_frequency_eV": 3.71, "rms_fermi_velocity_1e5_m_per_s": 5.79, "resistivity_times_mean_free_path_1e-16_ohm_m2": 21.8, "lowest_plasma_frequency_eV": 3.38, "highest_plasma_frequency_eV": 4.29, "resistivity_times_mean_free_path_along_best_axis_1e-16_ohm_m2": 17.2, "resistivity_times_mean_free_path_along_worst_axis_1e-16_ohm_m2": 25.2}, "ground_state": {"method": "r²SCAN", "program": "dft", "energy_above_hull_meV_per_atom": 3, "magnetic_order": "none"}, "notes_on_the_results": {"notes": ["The plasma frequency is 3.38 eV in the ab plane and 4.29 along c, with a root mean square of 3.71. On their own k-mesh, these sums have 0.27 states per eV and atom at the Fermi level.", "The resistivity times λ is 25.2 × 10⁻¹⁶ Ω m² in the ab plane and 17.2 along c, with a harmonic mean of 21.8."]}, "run_times": {"this_property": ["r²SCAN single point with band energies, 5 runs (6 atoms, 432 k-points): from 11 s (bands at 84 k-points) to 24 s (bands at 320 k-points) on 4 vCPUs (AMD EPYC), summing to 91 s.", "r²SCAN single point with band energies, 2 runs (6 atoms, 432 k-points): 12 s (bands at 462 k-points) and 14 s (bands at 1,200 k-points) on 16 vCPUs (AMD EPYC).", "BoltzTraP2, band interpolation and Boltzmann transport, 4 runs (6 atoms, 7 bands): from 8 s (84 irreducible k-points) to 15 s (1,200 irreducible k-points) on 4 vCPUs (AMD EPYC), summing to 47 s.", "Together these used 16 vCPU-minutes."]}}